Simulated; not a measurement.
{"formula": "Sc2FeZn6", "space_group": "C2/m", "property": "altermagnetism and spin splitting", "method": {"name": "r²SCAN", "program": "dft", "known_error": "Its classing of a given order agreed with a second analysis for all 137 antiferromagnets in our tests, so it is as sure as the calculated order and structure."}, "notes": ["In the calculated order, spins are opposed in all of the Fe–Fe pairs at 5.33 Å and in none at 5.59 Å. The real crystal's pattern can be another.", "The remaining notes are on the crystal's structure and ground state.", "r²SCAN puts the magnetic metals Cr, Fe and Co too low in energy beside many of their compounds, so one that has been made can seem unstable, most of all where that element is among its competing phases.", "r²SCAN can give a metal moments that are too large, or that the real one lacks, and can choose the wrong order."], "caution": "The crystal's structure or ground state is in some doubt; see the notes after the results.", "values": {"is_altermagnet": false, "largest_spin_moment_within_a_sphere_μB": 2.66}, "structure": {"cell": {"a": 9.081, "b": 5.593, "c": 5.639, "beta": 94.39}, "sites": [["Sc", "4i", 0.3322, 0, 0.135], ["Fe", "2a", 0, 0, 0], ["Zn", "4i", 0.1624, 0, 0.6791], ["Zn", "8j", 0.0957, 0.2705, 0.3318]], "relaxed_in": "r²SCAN", "starting_structure": "a calculated one from the Alexandria database"}, "ground_state": {"method": "r²SCAN", "program": "dft", "energy_above_hull_meV_per_atom": 102, "magnetic_order": "antiferromagnetic"}, "notes_on_the_results": {"notes": ["It isn't an altermagnet, since a translation takes one spin's atoms to the other's, which makes the two spins' bands the same at every k-point. None of the orders that were searched is one.", "The remaining notes are on the crystal's structure and ground state.", "The crystal's relaxation began in space group P-3m1 with 9 atoms in the primitive cell, and didn't keep that symmetry.", "Against the structure on which the magnetic orders were first compared, the lowest one's relaxation strains the crystal by up to 5.9% and shifts atoms by up to 0.12 Å."]}}